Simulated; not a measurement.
{"formula": "Hf2MoO6", "space_group": "P-1", "property": "lattice thermal conductivity", "of": {"temperature_K": 300}, "method": {"name": "the phonons' Boltzmann equation with three-phonon, four-phonon and isotope scattering but none by spins, and wave-like tunnelling between branches, on forces from r²SCAN+U", "program": "The DFT code, phono3py 4.13 and FourPhonon 1.3, with our own scripts for the force constants", "known_error": "In our test of r²SCAN near 300 K on 44 crystals that are bonded in three dimensions, it lay typically 13% above single crystals' measured values and 50% above polycrystals', and one in ten was off by a factor of 2. None of those was a metal or a magnet, or held hydrogen."}, "notes": ["Those differ slightly, which adds to the error of any difference between the runs, and can by itself fail a check.", "The conductivity is a mean over directions, for the perfect lattice as it is at 0 K, whether or not that survives to this temperature.", "The force constants were fitted to the forces in 158 randomly displaced supercells, with Born charges found by perturbation theory with PBEsol+U, on the crystal as relaxed in that, with a U of 4.38 eV on Mo.", "The forces are those of the ferromagnetic state that was calculated, at 0 K. Heat that the spins carry is left out, and so is their scattering of phonons. That scattering would lower the lattice's part, above all where the spins are disordered. In our test at 300 K, MnF₂, MnO and MnTe, and NiO and Fe₂O₃ with a U, came out at 0.7 to 1.4 times their measured conductivities, but Cr₂O₃ at 3.4 times.", "The strongest bonds set the cubic forces' share, which says little of a loosely held atom.", "The carriers' medians are weighted by the heat that each mode carries, and that of the free path needn't be the product of the other two. These medians follow whichever modes still carry the heat, so more scattering can raise them.", "Branches are counted from the lowest at each wavevector.", "The phonons' mesh has 1,155 wavevectors, and a listed mode's share of the heat is that of all its equivalent wavevectors together. The modes nearest Γ also stand for the longer waves that the mesh misses, so their shares, and those of the lowest frequencies, depend on the mesh.", "Tunnelling between branches is in the conductivity, and is left out of the shares of the heat and of the medians.", "The crystal is taken as perfectly ordered, and any mixing of its elements on one kind of site, as in a solid solution, would usually lower the conductivity, and greatly if their masses differ widely.", "The heat capacity and the diffusivity too are the vibrations' alone.", "Wavevectors q are in the reciprocal axes of the conventional cell.", "The values leave out spin–orbit coupling.", "The remaining notes are on the crystal's structure and ground state.", "The gap in r²SCAN+U may be too narrow, but a U on Mo or W can also open a gap in a crystal that is really a metal.", "r²SCAN+U can choose the wrong magnetic order, or give one to a crystal that really has none."], "caution": "The crystal's structure or ground state is in some doubt; see the notes after the results.", "structure": {"cell": {"a": 3.314, "b": 4.043, "c": 7.915, "alpha": 75.58, "beta": 78.78, "gamma": 89.8}, "sites": [["Hf", "2i", 0.3222, 0.328, 0.3442], ["Mo", "1a", 0, 0, 0], ["O", "2i", 0.1175, 0.7941, 0.7888], ["O", "2i", 0.266, 0.7556, 0.4641], ["O", "2i", 0.4236, 0.7302, 0.1182]], "relaxed_in": "r²SCAN+U (U = 2.7 eV on Mo)", "starting_structure": "a calculated one from the Alexandria database"}, "values": {"conductivity_W_per_m_K": 19, "conductivity_by_axis_W_per_m_K": {"a": 25, "b": 16, "c": 18}, "principal_conductivities_W_per_m_K": [15, 18, 25], "isotopically_pure_conductivity_W_per_m_K": 20, "conductivity_in_100_nm_grains_W_per_m_K": 11, "conductivity_by_axis_within_one_100_nm_grain_W_per_m_K": {"a": 15, "b": 8.3, "c": 9.4}, "frequency_below_which_heat_is_carried_in_100_nm_grains_cm-1": {"50%": 113, "90%": 290}, "percent_of_heat_by_the_lowest_three_branches_in_100_nm_grains": 53, "lattice_thermal_diffusivity_mm2_per_s": 7.0, "isochoric_heat_capacity_MJ_per_m3_K": 2.79, "heat_carriers": {"median_free_path_nm": 74, "median_speed_km_per_s": 3.5, "median_lifetime_ps": 19, "percent_of_heat_capacity_that_carries_half_the_heat": 1.0}, "frequency_below_which_heat_is_carried_cm-1": {"50%": 77, "90%": 210}, "percent_of_heat_by_frequency_cm-1": {"0 to 50": 30, "50 to 100": 33, "100 to 150": 18, "150 to 200": 9, "200 to 250": 3, "250 to 300": 2, "300 to 350": 1, "over 350": 4}, "percent_of_heat_by_branch": {"1": 23, "2": 25, "3": 23, "4": 6, "5": 6, "6": 4, "7 to 27": 13}, "modes_that_carry_the_most_heat": [{"branch": 3, "at": "q = (1/15, 0, 0)", "equivalent_wavevectors": 2, "frequency_cm-1": 48, "speed_km_per_s": 6.8, "lifetime_ps": 90, "percent_of_heat": 2.8}, {"branch": 3, "at": "q = (0, 0, 1/7)", "equivalent_wavevectors": 2, "frequency_cm-1": 43, "speed_km_per_s": 6.8, "lifetime_ps": 94, "percent_of_heat": 2.6}, {"branch": 2, "at": "q = (0, 1/11, 0)", "equivalent_wavevectors": 2, "frequency_cm-1": 31, "speed_km_per_s": 3.8, "lifetime_ps": 230, "percent_of_heat": 2.5}, {"branch": 2, "at": "q = (1/15, 0, 0)", "equivalent_wavevectors": 2, "frequency_cm-1": 28, "speed_km_per_s": 4.0, "lifetime_ps": 220, "percent_of_heat": 2.4}, {"branch": 2, "at": "q = (0, 1/11, 1/7)", "equivalent_wavevectors": 2, "frequency_cm-1": 32, "speed_km_per_s": 3.7, "lifetime_ps": 200, "percent_of_heat": 1.9}, {"branch": 1, "at": "q = (1/15, 0, 1/7)", "equivalent_wavevectors": 2, "frequency_cm-1": 33, "speed_km_per_s": 3.8, "lifetime_ps": 190, "percent_of_heat": 1.7}, {"branch": 1, "at": "q = (1/15, 0, 0)", "equivalent_wavevectors": 2, "frequency_cm-1": 25, "speed_km_per_s": 3.6, "lifetime_ps": 170, "percent_of_heat": 1.4}, {"branch": 3, "at": "q = (1/15, 0, 1/7)", "equivalent_wavevectors": 2, "frequency_cm-1": 56, "speed_km_per_s": 6.6, "lifetime_ps": 49, "percent_of_heat": 1.3}], "heat_capacity_weighted_anharmonic_linewidth_percent_of_frequency": 1.3, "cubic_forces_at_classical_thermal_displacements_percent_of_harmonic": 13, "four_phonon_percent_of_heat_carrying_phonons_scattering": 2, "tunnelling_percent_of_conductivity": 2}, "ground_state": {"method": "r²SCAN+U", "program": "dft", "energy_above_hull_meV_per_atom": 76, "magnetic_order": "ferromagnetic", "kind_of_order_is_decided_in_this_method": false}, "notes_on_the_results": {"notes": ["The direction of the lowest principal value lies 12° from the normal to a and c.", "The conductivity would be 2% higher without four-phonon scattering, and unchanged in the relaxation-time approximation.", "Our own correction for the longest sound waves, which phono3py's mesh samples poorly, gives 13% of the conductivity.", "The grains' walls are taken to scatter every phonon. The conductivity in grains includes 0.33 W/(m K) of tunnelling, which was calculated again with the walls' scattering added to the modes' widths. The values by axis within one grain include tunnelling.", "By the fitted force constants, the lowest optical mode at Γ is 121 cm⁻¹, moving the atoms mostly along a, with 96% of its kinetic energy on Hf; and the lowest mode of the waves that double the cell, at q = (0, 0, 1/2), is 67 cm⁻¹, moving the atoms mostly along a, with 88% of its kinetic energy on Hf and 12% on O. A mode can be low because its atoms are heavy, so these shares needn't show which atom is held most loosely.", "A separate calculation of its harmonic spectrum, by frozen waves, found no imaginary mode at its own wavevectors.", "The remaining notes are on the crystal's structure and ground state.", "The magnetic order is undecided, since the lowest states are too close to rank with confidence.", "The gap depends on the order: in r²SCAN+U and on the same k-points, another state, with opposed spins and no net moment, has a gap that is 0.16 eV wider.", "A U works against bonds between atoms of Mo or W, and favours moments in their place. In this crystal, atoms of Mo or W have moments, and their polyhedra share edges or faces. Not all such neighbours really bond. But if these do, their moments, their couplings and the gap may be false, and a form with shorter bonds may be more stable. An oxide may also seem much more stable than it is: of 36 with such moments, the U lowered the energy above the hull in 28, and by over 100 meV per atom in 11."]}, "run_times": {"this_property": ["Drawing of randomly displaced supercells: 2 s on 4 vCPUs (Intel Xeon).", "r²SCAN+U single point, 145 runs (spin-polarised): from 16 s (27 atoms, 20 k-points) to 1.7 min (45 atoms, 36 k-points) on 16 vCPUs, summing to 71 min.", "r²SCAN+U single point, 16 runs (27 atoms, 16 k-points, spin-polarised): 41 to 49 s each on 4 vCPUs (AMD EPYC), summing to 12 min.", "r²SCAN+U single point (45 atoms, 10 k-points, spin-polarised): 71 s on 16 vCPUs (AMD EPYC).", "PBEsol+U single point, 4 runs (9 atoms, spin-polarised): from 7 s (48 k-points, light settings) to 14 s (108 k-points) on 4 vCPUs (AMD EPYC), summing to 42 s.", "PBEsol+U search for the lowest filling of the orbitals, 2 runs (9 atoms, 32 k-points, spin-polarised, light settings): 7 to 25 s each on 4 vCPUs (AMD EPYC).", "PBEsol+U relaxation, 2 runs (9 atoms, spin-polarised): 18 s (108 k-points, 9 steps) and 18 s (384 k-points, 2 steps) on 16 vCPUs (AMD EPYC).", "PBEsol+U single point with band energies, 3 runs (9 atoms, 384 k-points, spin-polarised): from 13 s (bands at 15 k-points) to 28 s (bands at 326 k-points) on 16 vCPUs (AMD EPYC), summing to 55 s.", "PBEsol+U DFPT permittivity and Born charges with their ground state (9 atoms, 144 k-points, 192-point k-mesh for the field's response in a reduced basis, 336-point k-mesh for the sum of the electric susceptibility, spin-polarised): 2.8 min on 16 vCPUs (AMD EPYC).", "phono3py and FourPhonon, phonon Boltzmann transport with three-phonon scattering and randomly sampled four-phonon processes, after a fit of force constants to given forces (9 atoms, 1,155 three-phonon q-points): 8.4 min on 16 vCPUs (AMD EPYC).", "Together these used 23 vCPU-hours."]}}